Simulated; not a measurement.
{"material": "amorphous Si₃₀Zr₂₇Hf₂₄Al₁₉ oxynitride with 31% N", "family": "amorphous high-κ oxides", "design": {"base": "Zr", "second": "Si", "second_percent": 30, "third": "Hf", "third_percent": 24, "fourth": "Al", "fourth_percent": 19, "nitrogen": 31}, "nominal_atomic_percent": {"Al": 7.17, "Hf": 9.06, "N": 19.3, "O": 42.96, "Si": 11.32, "Zr": 10.19}, "method": "One cell of this glass, which learned potentials quenched from the melt and DFT then relaxed. One cell's values scatter about the glass's. Springs kept the hot anions from pairing. So fast a quench leaves more disorder than a real glass has, and the composition may really crystallise or unmix. VASP then calculated the cells in r²SCAN+rVV10 at one k-point, without spin. A learned potential proposes how the ions follow a strain or a field, and directions in which it slides are pinned. That can leave one cell's modulus a fifth too high. The moduli are Voigt's averages, an upper bound. Neighbours are counted within 1.32 times the cation's usual distance to its three nearest anions, and their means are over the cations. The mean bond length averages each kind of bond's median. The formation energy is from the elements' crystals and molecules, with no correction. The electrons' responses are plain r²SCAN's. The spectrum is of independent electrons on a finer mesh, with the empty bands raised by HSE06's shift. Tauc's line is fitted where α is 30,000 to 200,000 per cm, and no gap is given where it ends well below the cells' lowest transitions. The index is at 633 nm, from ε∞ in a finite field, with that spectrum's dispersion.", "check_against_measurements": {"summary": "Against measurements on dense films and bulk glasses of oxides and oxynitrides, this method's mean error, and its root-mean-square error in a change, were: density 1% low and 5% (45 cases); Young's modulus 18% low and 21% (29 cases); index 1% high and 3% (34 cases); dielectric constant κ 3% low and 37% (76 cases); Tauc gap 13% low and 23% (31 cases, and 1 with no value). Over amorphous materials of all sorts, they were 1% high and 2% for 50 bond lengths, and 1% high and 13% for 53 coordination numbers. No formation energy or thermal conductivity was compared.", "properties": {"density": {"bar": "met", "least_change_taken_as_resolved": "12%"}, "Young's modulus": {"bar": "missed, with an error in a change of 21% (23% among films), against a bar of 11% and 64% for predicting no change", "least_change_taken_as_resolved": "26%"}, "refractive index": {"bar": "missed, with an error in a change of 4.1% among films, against a bar of 3.5% and 19% for predicting no change", "least_change_taken_as_resolved": "7%"}, "dielectric constant κ": {"bar": "missed, with an error in a change of 37% (45% among films), against a bar of 15% and 90% for predicting no change", "least_change_taken_as_resolved": "57%"}, "Tauc gap": {"bar": "missed, with an error in a change of 23%, against a bar of 9% and 39% for predicting no change", "least_change_taken_as_resolved": "26%"}, "mean bond length": {"bar": "missed, with an error in a change of 2.7% among films, against a bar of 2% and 22% for predicting no change", "least_change_taken_as_resolved": "4%"}, "mean coordination number": {"bar": "missed, with an error in a change of 13% (15% among films), against a bar of 10% and 69% for predicting no change", "least_change_taken_as_resolved": "17%"}}}, "atoms_in_the_cell": {"Al": 7, "Hf": 9, "N": 19, "O": 44, "Si": 12, "Zr": 10}, "density_g_per_cm3": 5.219, "youngs_modulus_gpa": 105.237, "mean_coordination": 4.921, "mean_bond_length_angstrom": 1.969, "formation_energy_ev_per_atom": -2.716, "bulk_modulus_gpa": 95.231, "shear_modulus_gpa": 39.989, "failures": [], "structure_from_the_learned_potential": {"cubic_cell_side_angstrom": 10.857, "positions_angstrom": {"Al": [[4.242, 10.732, 8.47], [4.771, 10.39, 0.833], [7.716, 4.576, 0.882], [10.262, 4.425, 10.141], [8.704, 7.907, 8.29], [1.734, 1.717, 8.18], [10.189, 3.131, 7.463]], "Hf": [[0.674, 9.751, 9.002], [1.735, 4.359, 5.762], [3.122, 2.117, 0.653], [10.314, 8.649, 3.761], [6.889, 9.57, 9.753], [4.094, 2.968, 3.743], [2.14, 8.256, 6.672], [3.24, 5.705, 1.671], [9.097, 7.451, 1.091]], "N": [[5.498, 5.745, 5.952], [10.232, 4.268, 5.89], [7.496, 2.806, 0.335], [2.639, 9.715, 8.158], [1.202, 7.771, 8.641], [8.071, 8.016, 2.794], [5.743, 1.475, 9.164], [4.75, 3.557, 10.422], [9.006, 1.999, 6.589], [3.412, 1.426, 7.626], [4.733, 9.63, 9.951], [5.432, 10.603, 6.951], [9.806, 1.196, 1.848], [5.927, 2.914, 6.786], [6.998, 8.469, 7.905], [1.012, 6.218, 6.564], [3.86, 6.316, 10.704], [9.587, 10.497, 4.217], [9.611, 6.421, 7.739]], "O": [[8.448, 8.173, 10.12], [6.648, 9.848, 0.9], [8.076, 0.353, 9.288], [3.802, 7.253, 7.74], [1.39, 5.171, 1.373], [4.732, 9.517, 2.459], [2.833, 9.861, 5.343], [7.875, 10.48, 6.41], [3.4, 4.647, 7.188], [9.797, 9.318, 7.946], [9.364, 6.882, 4.967], [10.651, 3.034, 0.28], [0.665, 5.179, 9.281], [6.457, 5.599, 0.236], [1.265, 9.556, 3.1], [0.489, 0.555, 7.678], [1.664, 9.125, 10.799], [3.585, 3.639, 1.962], [9.485, 3.195, 9.061], [5.41, 5.3, 8.631], [2.727, 2.566, 5.149], [9.183, 5.447, 0.223], [6.431, 8.774, 5.014], [1.079, 3.114, 7.375], [2.698, 7.351, 2.48], [10.46, 3.866, 2.671], [10.779, 0.232, 10.388], [5.389, 6.562, 3.369], [10.186, 9.059, 1.552], [7.366, 0.53, 3.06], [7.797, 4.437, 5.437], [3.491, 7.479, 5.073], [0.354, 8.926, 5.664], [5.108, 1.347, 0.885], [5.824, 3.738, 4.157], [10.455, 6.689, 2.475], [3.477, 4.967, 4.312], [1.086, 5.298, 4.092], [1.453, 1.881, 1.922], [2.993, 0.114, 1.094], [7.884, 5.208, 2.526], [2.21, 2.161, 9.816], [4.598, 1.071, 3.996], [8.848, 2.409, 3.986]], "Si": [[4.516, 5.856, 7.388], [10.14, 6.005, 6.136], [0.438, 6.366, 8.227], [6.198, 4.134, 5.677], [8.916, 0.922, 3.294], [4.452, 6.223, 4.642], [5.123, 5.256, 10.281], [10.831, 2.556, 1.821], [8.958, 3.22, 5.359], [5.961, 2.308, 10.667], [0.401, 5.294, 2.668], [6.603, 9.385, 6.54]], "Zr": [[3.833, 0.643, 5.763], [0.872, 10.506, 1.277], [7.459, 6.401, 3.916], [9.129, 1.592, 10.553], [9.913, 10.633, 6.326], [6.719, 9.568, 3.033], [7.057, 1.273, 7.494], [3.144, 8.143, 9.714], [4.48, 3.011, 8.304], [3.128, 8.924, 3.509]]}}, "structure_relaxed_by_dft": {"cubic_cell_side_angstrom": 10.85, "positions_angstrom": {"Al": [[4.223, 10.726, 8.467], [4.757, 10.372, 0.838], [7.729, 4.573, 0.878], [10.289, 4.434, 10.146], [8.692, 7.891, 8.293], [1.736, 1.726, 8.169], [10.19, 3.13, 7.452]], "Hf": [[0.667, 9.761, 8.986], [1.746, 4.355, 5.756], [3.121, 2.107, 0.663], [10.304, 8.634, 3.756], [6.876, 9.566, 9.744], [4.09, 2.945, 3.758], [2.139, 8.244, 6.647], [3.272, 5.68, 1.682], [9.069, 7.449, 1.105]], "N": [[5.493, 5.75, 5.952], [10.233, 4.259, 5.873], [7.493, 2.804, 0.329], [2.638, 9.707, 8.144], [1.202, 7.784, 8.632], [8.073, 8.014, 2.816], [5.727, 1.476, 9.149], [4.745, 3.559, 10.427], [8.996, 2.001, 6.588], [3.418, 1.433, 7.621], [4.715, 9.626, 9.944], [5.422, 10.594, 6.944], [9.806, 1.203, 1.846], [5.931, 2.932, 6.808], [6.994, 8.464, 7.891], [1.024, 6.208, 6.57], [3.864, 6.317, 10.7], [9.603, 10.506, 4.207], [9.61, 6.407, 7.743]], "O": [[8.429, 8.164, 10.115], [6.663, 9.83, 0.893], [8.064, 0.365, 9.272], [3.785, 7.251, 7.736], [1.41, 5.164, 1.372], [4.734, 9.481, 2.435], [2.821, 9.833, 5.327], [7.857, 10.471, 6.369], [3.402, 4.648, 7.181], [9.782, 9.306, 7.938], [9.37, 6.866, 4.964], [10.656, 3.04, 0.289], [0.703, 5.197, 9.297], [6.466, 5.597, 0.238], [1.253, 9.523, 3.075], [0.488, 0.57, 7.661], [1.644, 9.145, 10.78], [3.604, 3.624, 1.975], [9.513, 3.207, 9.058], [5.406, 5.302, 8.632], [2.704, 2.544, 5.148], [9.192, 5.443, 0.223], [6.409, 8.755, 5.002], [1.09, 3.13, 7.379], [2.714, 7.323, 2.487], [10.455, 3.883, 2.677], [10.753, 0.242, 10.37], [5.375, 6.515, 3.348], [10.153, 9.067, 1.539], [7.352, 0.542, 3.053], [7.795, 4.455, 5.442], [3.479, 7.468, 5.054], [0.344, 8.901, 5.647], [5.103, 1.328, 0.868], [5.823, 3.708, 4.178], [10.462, 6.708, 2.462], [3.482, 4.933, 4.342], [1.105, 5.316, 4.087], [1.458, 1.892, 1.935], [2.988, 0.109, 1.125], [7.888, 5.218, 2.519], [2.211, 2.125, 9.815], [4.574, 1.035, 3.988], [8.832, 2.415, 3.982]], "Si": [[4.516, 5.863, 7.387], [10.146, 5.996, 6.138], [0.447, 6.368, 8.229], [6.199, 4.138, 5.69], [8.907, 0.927, 3.288], [4.442, 6.213, 4.637], [5.126, 5.257, 10.282], [10.826, 2.567, 1.831], [8.951, 3.224, 5.354], [5.958, 2.307, 10.658], [0.416, 5.309, 2.664], [6.586, 9.373, 6.527]], "Zr": [[3.803, 0.624, 5.765], [0.842, 10.51, 1.28], [7.455, 6.397, 3.929], [9.13, 1.611, 10.516], [9.891, 10.628, 6.319], [6.714, 9.569, 3.024], [7.03, 1.269, 7.474], [3.111, 8.131, 9.713], [4.462, 3.025, 8.317], [3.116, 8.928, 3.482]]}}, "run_times": ["melt and quench on the learned potential PET-MAD-S 1.6 (with VASP's single points, to correct its pressure), 6 runs (98 to 101 atoms): 2,999 to 8,252 s each on 4 vCPUs (AMD EPYC, Intel Xeon).", "r²SCAN+rVV10 relaxation in VASP, 6 runs (98 to 101 atoms): 181 to 472 s each on 16 vCPUs (AMD EPYC).", "r²SCAN response to a field in VASP, 4 runs (98 atoms): 847 to 1,622 s each on 16 vCPUs (AMD EPYC, Intel Xeon).", "r²SCAN+rVV10 force constants in VASP, 4 runs (98 atoms): 415 to 715 s each on 16 vCPUs (AMD EPYC, Intel Xeon).", "r²SCAN+rVV10 elastic constants in VASP, 6 runs (98 to 101 atoms): 591 to 1,223 s each on 16 vCPUs (AMD EPYC, Intel Xeon).", "HSE06 levels in VASP, 4 runs (98 atoms): 132 to 203 s each on 16 vCPUs (AMD EPYC, Intel Xeon).", "r²SCAN optical spectrum in VASP, 4 runs (98 atoms): 418 to 948 s each on 16 vCPUs (AMD EPYC, Intel Xeon)."]}